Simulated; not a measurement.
{"formula": "Nd11Ni4In9", "space_group": "Cmmm", "property": "Bader charges", "method": {"name": "r²SCAN, with Bader's analysis of the density", "program": "our DFT code", "known_error": "In our tests on ten compounds of lanthanides with 4f in the core, our DFT code's charge on the lanthanide was 0.03 to 0.08 e higher than VASP's, and no other element's differed by more."}, "notes": ["Sites are numbered by element in the order of the structure's list, and are given only where an element's atoms differ by 0.05 e or more.", "A Bader charge is not an oxidation state: in a salt it's usually smaller, and in an alloy it also counts how the atoms share the space.", "Our own script averages the atoms' charges, and gives any maximum of the density on a bond between two like atoms of a non-metal or metalloid to those atoms.", "Electrons between the atoms, as in an electride, count as an atom's unless the density has a maximum there.", "The remaining notes are on the crystal's structure and ground state.", "Nd is calculated as trivalent, with its 4f electrons held in the core, so their moment and levels are left out. Its PAW file is pslibrary's, regenerated with an added f projector that was set by agreement with VASP."], "structure": {"cell": {"a": 14.802, "b": 22.176, "c": 3.762}, "sites": [["Nd", "2a", 0, 0, 0], ["Nd", "4g", 0.3133, 0, 0], ["Nd", "4i", 0, 0.1622, 0], ["Nd", "4i", 0, 0.3748, 0], ["Nd", "8p", 0.2475, 0.1692, 0], ["Ni", "8q", 0.1534, 0.3984, 0.5], ["In", "2c", 0.5, 0, 0.5], ["In", "8q", 0.102, 0.2655, 0.5], ["In", "8q", 0.1511, 0.0694, 0.5]], "relaxed_in": "r²SCAN", "starting_structure": "a calculated one from the Materials Project"}, "values": {"mean_charges_e": {"Nd": 1.24, "Ni": -1.17, "In": -0.99}, "charges_of_unlike_sites_e": {"Nd1": 1.15, "Nd2": 1.34, "Nd3": 1.15, "Nd4": 1.34, "Nd5": 1.2, "In1": -0.85, "In2": -1.02, "In3": -1.0}, "mean_basin_volumes_Å3": {"Nd": 22.6, "Ni": 21.1, "In": 31.6}}, "ground_state": {"method": "r²SCAN", "program": "our DFT code", "energy_above_hull_meV_per_atom": 0, "magnetic_order_without_4f_moments": "none"}, "run_times": {"this_property": ["Our DFT code, r²SCAN single point with Bader charges (24 atoms, 168 k-points): 48 s on 16 vCPUs (Intel Xeon)."]}}